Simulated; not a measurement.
{"property": "cleavage", "host": "RhAl", "host_structure": "B2", "plane": "(1 1 0)", "series": ["The cleavage of B2 RhAl", "The cleavage of B2 crystals on (1 1 0)"], "definition": "The work of separation is the energy to part the crystal at a cut, per unit area, and so is the sum of the two new faces' energies. The rigid one moves the two sides apart with no atom relaxed, and the traction is its slope with the opening. The cut is the one with the lowest relaxed work that was found in the plane's own cell, and the lowest work also counts any wider cell that was searched. Griffith's toughness is the stress intensity at which a sharp mode-I crack on this plane releases the lowest work, by anisotropic elasticity in plane strain. It is given as a range over the directions of the crack's front. It leaves out lattice trapping and plastic flow, so a ductile metal's real toughness is far higher. The z axis is the plane's normal, so a slab's upper face is (1 1 0).", "method": "r²SCAN in VASP 6.6.1 (a patched build), on 16 atoms that are 16.8 Å thick, in a cell of 2.98 × 4.21 Å, with about 12.5 Å of vacuum once they're apart. The learned potential PET-MAD ranked 2 cuts of the plane's own cell, and searched the lowest for other forms, in 34 relaxations from shakes and bursts of heat. It searched 3 doubled cells and the 2×2 one likewise, for reconstructions and stepped cuts, in 526 more. r²SCAN then relaxed the starts that are listed, and every value and structure here is DFT's. No atom was added or removed, and a reconstruction of a longer period would be missed. Proposed forms in which a layer peels off were left out, since in a metastable crystal they begin another phase. So were clean faces on which the search's heat or hard shakes had put an atom on another element's site, or sunk one metal below another, which takes diffusion. The slab's middle, with 4 of its atoms, was held as in the crystal. The rest was relaxed on 64 k-points, and the energy is on 162 k-points, with Methfessel–Paxton smearing of 0.2 eV and, where its faces differ, a dipole correction. A relaxation had that only if the slab has a gap and its two vacuum levels differ by over 1 eV. The closed cell has the same points in the plane, and its cut was opened by lengthening its third vector, with fewer points along that as it opens, which can move the curve's tail by up to 3% of the work. All values are from plane waves to 600 eV and the PAW datasets Rh_sv_GW and Al. Stresses were corrected for the basis's Pulay stress. Moments, parallel on each face, were tried on any d elements among the atoms that lose bonds. A magnetic state is given if it's over 4 meV lower, so where moments are just setting in, a traction can be too high by a few per cent of the peak. PBEsol, RPBE and r²SCAN+rVV10 repeated the key energies, and the traction at r²SCAN's peak, as single points on its structures, strained to their own lattices, but for r²SCAN+rVV10, which is on r²SCAN's. The other functionals had the starting moments of r²SCAN's magnetic states, and tried no others. Bader's charges are from critic2. Neighbours are listed out to 3.14 Å, or to 1.22 times the nearest one's distance if that is more, and gaps are those on the k-mesh. There is no spin–orbit coupling, zero-point motion or temperature.", "known_errors": "The main method missed its check against published measurements, most of them taken from abstracts or at second hand: Griffith's toughness was off by 64% (1.3 MPa√m) at the median of 12 measured planes of metallic crystals, and too low in 9, as plastic flow adds to the real one, and the order was right in 60% of the pairs whose measurements differ by over 30%. The plane of lowest toughness was one that is seen to cleave most readily in 36 of 47 crystals. In a sample of planes, a finer k-mesh or a thicker slab moved the work by under 1%, but by 3% where a face reconstructs deeply. Single points in a second code, our DFT code, on the same structures gave most works within 2%, and all within about 4%. With dispersion a slab still attracts its images: twice the vacuum raised such functionals' works by up to 0.013 J/m², which is 3% of a layered crystal's. A harder search of the wider cells was then added wherever a wider form competes, except in metallic elements, but such a plane may have a still lower one. The traction is that of the cut of the lowest rigid work, and on the learned potential another cut's peak is over 10% lower in 4% of planes.", "rigid_work_of_separation_J_per_m2": {"r2SCAN": 4.24, "PBEsol": 4.37, "RPBE": 3.47, "r2SCAN+rVV10": 4.81}, "relaxed_work_of_separation_J_per_m2": {"r2SCAN": 4.0, "PBEsol": 4.1, "RPBE": 3.26, "r2SCAN+rVV10": 4.55}, "agreement_on_the_lowest_work": "The methods span 1.29 J/m², or 32% of their mean size.", "peak_traction_GPa": {"r2SCAN": 30.8, "PBEsol": 30.3, "RPBE": 25.5, "r2SCAN+rVV10": 32.2}, "agreement_on_the_traction": "The methods span 6.7 GPa, or 23% of their mean size.", "opening_at_the_peak_r2SCAN_ang": 0.5, "Griffith_toughness_r2SCAN_MPa_sqrt_m": [1.14, 1.14], "stiffness_along_the_normal_r2SCAN_GPa": 376, "cut": {"bonds_broken_in_the_cell": "4 Rh–Al of 2.58 Å, 2 Rh–Rh of 2.98 Å, 2 Al–Al of 2.98 Å", "outermost_atoms": "1 Rh + 1 Al on both faces", "gap_between_its_atomic_planes_ang": 2.1, "bonds_broken_per_nm2": 63.9, "rigid_work_per_broken_bond_r2SCAN_eV": 0.41}, "perfect_crystal_r2SCAN": {"space_group": "Pm-3m (221)", "conventional_cell_to_which_the_indices_refer": {"a_ang": 2.976}, "atoms": [{"element": "Rh", "neighbours_ang": "8 Al at 2.578, 6 Rh at 2.976", "bader_charge_e": -2.07}, {"element": "Al", "neighbours_ang": "8 Rh at 2.578, 6 Al at 2.976", "bader_charge_e": 2.07}]}, "rigid_opening_r2SCAN": {"columns": ["opening_ang", "energy_J_per_m2", "traction_GPa"], "rows": ["0 | 0.0 | -0.01", "0.15 | 0.146 | 17.9", "0.3 | 0.494 | 27.2", "0.45 | 0.935 | 30.6", "0.5 | 1.09 | 30.8", "0.6 | 1.397 | 30.2", "0.8 | 1.979 | 26.7", "1.05 | 2.575 | 20.8", "1.4 | 3.178 | 14.0", "1.9 | 3.713 | 7.92", "2.6 | 4.059 | 2.71", "3.6 | 4.205 | 0.63", "apart | 4.244 | –"]}, "starts_on_the_coarser_mesh_r2SCAN": [{"start": "the rigid cut", "work_J_per_m2": 4.0, "ended": "as the one given"}, {"start": "a shake of the best", "work_J_per_m2": 4.0}], "relaxed_slab_r2SCAN": {"work_function_eV": 4.94, "outermost_atoms_of_either_face": [{"element": "Al", "depth_ang": 0.0, "moved_outwards_ang": 0.06, "moved_sideways_ang": 0.0, "neighbours_ang": "4 Rh at 2.583, 2 Rh at 2.674, 2 Al at 2.976, 2 Al at 3.003", "bader_charge_e": 1.62}, {"element": "Rh", "depth_ang": 0.16, "moved_outwards_ang": -0.1, "moved_sideways_ang": 0.0, "neighbours_ang": "2 Al at 2.477, 4 Al at 2.583, 2 Rh at 2.945, 2 Rh at 2.976", "bader_charge_e": -1.94}, {"element": "Al", "depth_ang": 2.14, "moved_outwards_ang": 0.03, "moved_sideways_ang": 0.0, "neighbours_ang": "2 Rh at 2.477, 4 Rh at 2.579, 2 Rh at 2.617, 2 Al at 2.976, 2 Al at 2.988, 2 Al at 3.003", "bader_charge_e": 2.08}, {"element": "Rh", "depth_ang": 2.22, "moved_outwards_ang": -0.05, "moved_sideways_ang": 0.0, "neighbours_ang": "2 Al at 2.526, 4 Al at 2.579, 2 Al at 2.674, 4 Rh at 2.949, 2 Rh at 2.976", "bader_charge_e": -1.89}], "structure": {"cell_ang": [[2.976, 0.0, 0.0], [0.0, 4.209, 0.0], [0.0, 0.0, 27.2]], "atoms_ang": ["Rh 0.000 4.209 6.347", "Al -1.488 2.105 6.185", "Rh 0.000 6.314 8.407", "Al -1.488 4.209 8.327", "Rh 0.000 8.419 10.480", "Al -1.488 6.314 10.448", "Rh 0.000 10.523 12.564", "Al -1.488 8.419 12.564", "Rh 0.000 12.628 14.669", "Al -1.488 10.523 14.669", "Rh 0.000 14.733 16.753", "Al -1.488 12.628 16.784", "Rh 0.000 16.837 18.826", "Al -1.488 14.733 18.905", "Rh 0.000 18.942 20.885", "Al -1.488 16.837 21.047"]}}, "run_times": ["r²SCAN relaxation of the crystal, in VASP (2 atoms): 193 s on 16 vCPUs (AMD EPYC).", "a search of cuts and their faces on the learned potential PET-MAD (16 atoms): 87 s on 16 vCPUs (AMD EPYC).", "r²SCAN relaxation of a slab, in VASP (16 atoms): 690 s on 16 vCPUs (Intel Xeon).", "r²SCAN trial of moments, in VASP (16 atoms): 808 s on 16 vCPUs (AMD EPYC).", "r²SCAN relaxation of a slab, from a shake, in VASP (16 atoms): 1,055 s on 16 vCPUs (AMD EPYC).", "r²SCAN single point of the closed cell, in VASP (16 atoms): 610 s on 16 vCPUs (AMD EPYC).", "r²SCAN single point of a slab, in VASP, 2 runs (16 atoms): 599 to 1,468 s each on 16 vCPUs (AMD EPYC, Intel Xeon).", "r²SCAN single point of a partly opened cut, in VASP, 11 runs (16 atoms): 477 to 743 s each on 16 vCPUs (AMD EPYC).", "PBEsol relaxation of the crystal, in VASP (2 atoms): 26 s on 16 vCPUs (Intel Xeon).", "PBEsol single point of the closed cell, in VASP (16 atoms): 199 s on 16 vCPUs (AMD EPYC).", "PBEsol single point of a slab, in VASP, 2 runs (16 atoms): 242 to 294 s each on 16 vCPUs (AMD EPYC).", "PBEsol single point of a partly opened cut, in VASP (16 atoms): 218 s on 16 vCPUs (Intel Xeon).", "RPBE relaxation of the crystal, in VASP (2 atoms): 26 s on 16 vCPUs (AMD EPYC).", "RPBE single point of the closed cell, in VASP (16 atoms): 250 s on 16 vCPUs (AMD EPYC).", "RPBE single point of a slab, in VASP, 2 runs (16 atoms): 321 to 410 s each on 16 vCPUs (AMD EPYC, Intel Xeon).", "RPBE single point of a partly opened cut, in VASP (16 atoms): 370 s on 16 vCPUs (AMD EPYC).", "r²SCAN+rVV10 single point of the closed cell, in VASP (16 atoms): 371 s on 16 vCPUs (AMD EPYC).", "r²SCAN+rVV10 single point of a slab, in VASP, 2 runs (16 atoms): 523 to 647 s each on 16 vCPUs (AMD EPYC, Intel Xeon).", "r²SCAN+rVV10 single point of a partly opened cut, in VASP (16 atoms): 604 s on 16 vCPUs (AMD EPYC).", "a search of faces in a wider cell on the learned potential PET-MAD, 4 runs (32 to 64 atoms): 257 to 973 s each on 16 vCPUs (AMD EPYC, Intel Xeon).", "r²SCAN phonons and stiffness of the unstrained crystal, in VASP (32 atoms): 1,922 s on 32 vCPUs (AMD EPYC)."]}